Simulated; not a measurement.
{"formula": "Na2CrSb2S6", "space_group": "C2/m", "property": "electric field gradients and quadrupole couplings", "method": {"name": "r²SCAN", "program": "dft", "known_error": "In our tests on 74 crystals, none a known magnet or with a U, 83 quadrupole couplings lay typically 10% from the measured ones, but small ones can be far off, and in four salts with nearly degenerate d orbitals Fe's Mössbauer splittings were mostly 1.6 to 3 times too large."}, "notes": ["The gradients are for atoms at rest. Vzz is the tensor's principal value of largest size. A coupling is the size of eQVzz/h, for the isotope's tabulated quadrupole moment Q (Stone, IAEA, INDC(NDS)-0833, 2021). A site's number counts its element's sites in the structure's order.", "Spin–orbit coupling is left out, which can move the gradients at and beside Sb. In our tests it moved some heavy elements' by next to nothing, and Bi's in Bi₂Se₃ by over half.", "The gradients are those of the magnetic state, whose order, uneven filling of the orbitals or slight distortion can give a site a gradient or an asymmetry that the structure's symmetry forbids. Where it makes a site's atoms differ, the largest is given. An NQR line leaves out the hyperfine field of that order, which would split it.", "The remaining notes are on the crystal's structure and ground state.", "Without a U, r²SCAN can turn an insulating sulfide or selenide with moments into a metal, as r²SCAN did GaV₄S₈ in our tests, though most such metals had no gap in HSE06 either.", "r²SCAN can give a metal moments that are too large, or that the real one lacks, and can choose the wrong order."], "caution": "Some of these results are doubtful; see the notes after them.", "structure": {"cell": {"a": 6.62, "b": 11.078, "c": 7.107, "beta": 108.76}, "sites": [["Na", "4g", 0, 0.1754, 0], ["Cr", "2c", 0, 0, 0.5], ["Sb", "4h", 0, 0.3325, 0.5], ["S", "4i", 0.2191, 0, 0.286], ["S", "8j", 0.2255, 0.1546, 0.7126]], "relaxed_in": "r²SCAN", "starting_structure": "a calculated one from the Alexandria database"}, "values": {"sites": {"Na": {"Vzz_1e21_V_per_m2": -0.4, "asymmetry": 0.53, "isotope": "23Na", "quadrupole_coupling_size_MHz": 1.01, "highest_NQR_line_MHz": 0.531}, "Cr": {"Vzz_1e21_V_per_m2": -2.14, "asymmetry": 0.36, "isotope": "53Cr", "quadrupole_coupling_size_MHz": 7.76, "highest_NQR_line_MHz": 3.96}, "Sb": {"Vzz_1e21_V_per_m2": 5.15, "asymmetry": 0.6, "Vzz_axis": "at 81° to its shortest bond (to S)", "isotope": "121Sb", "quadrupole_coupling_size_MHz": 67.6, "highest_NQR_line_MHz": 19.1}, "S1": {"Vzz_1e21_V_per_m2": 6.36, "asymmetry": 0.37, "isotope": "33S", "quadrupole_coupling_size_MHz": 10.7, "highest_NQR_line_MHz": 5.46}, "S2": {"Vzz_1e21_V_per_m2": -4.64, "asymmetry": 0.47, "isotope": "33S", "quadrupole_coupling_size_MHz": 7.78, "highest_NQR_line_MHz": 4.03}}}, "ground_state": {"method": "r²SCAN", "program": "dft", "energy_above_hull_meV_per_atom": 58, "magnetic_order": "ferromagnetic", "kind_of_order_is_decided_in_this_method": false}, "notes_on_the_results": {"notes": ["By Löwdin's projections, Sb's p orbital along the axis of Vzz holds 0.75 electrons, and the two across it 0.78 each on average. These counts move charge from anions to cations, so they compare only between sites with like neighbours, and to about 0.03 electron. In our tests an imbalance of under 0.2 electron followed the gradient poorly.", "At Na, Cr, S1 and S2, a coarser mesh of k-points may change the gradient by up to a quarter, or by 0.04 × 10²¹ V/m² where it is small.", "The remaining notes are on the crystal's structure and ground state.", "The magnetic order is undecided, since the lowest states are too close to rank with confidence.", "The ground state's Fermi level lies about 0.5 eV below a gap of about 0.6 eV, with 1 hole between them for every 11 atoms."]}, "run_times": {"this_property": ["r²SCAN single point with electric field gradients, 2 runs (11 atoms, spin-polarised): 38 s (800 k-points) and 62 s (384 k-points) on 16 vCPUs.", "r²SCAN single point (11 atoms, 384 k-points, spin-polarised): 45 s on 16 vCPUs (Intel Xeon).", "Together these used 39 vCPU-minutes."]}}